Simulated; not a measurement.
{"fragment": "Al(N(CH3)2)2(acac)", "formula": "AlC9H19N2O2", "abbreviations": {"acac": "acetylacetonate, C5H7O2"}, "face": "η₂-CuAl(001)", "about": "Part of a network of reactions for the thermal atomic layer deposition of CuAl on itself. The slab was cut from the crystal at rev-vdW-DF2's lattice (a = 12.064, b = 4.085, c = 6.914 Å), and is 11.3 Å thick, with its lowest 70% of atoms held and Al and Cu outermost. That cell is monoclinic, with β = 124.9°. In rev-vdW-DF2 it had the lowest surface energy of 43 endings of 6 low-index faces that aren't polar, each in its smallest cell, at chemical potentials midway between those of the film's equilibria with its two neighbouring solids. In rev-vdW-DF2's tests of this slab with Cl, CO and an adatom, a finer k-mesh than the energies' moved an energy of adsorption by up to 0.02 eV (1.6%), a wider cell (where the site was the same) by 0.01 eV (1.1%), and more held layers by 0.05 eV (3.6%), where the percentages are of those energies' mean size. The film is taken to be this form of the crystal, though it may grow in another, or be amorphous.", "method": "Plane-wave PAW DFT. rev-vdW-DF2 made the structures and vibrations, from starts that learned potentials proposed, and r²SCAN+rVV10, optB88-vdW and RPBE are single points on those structures. optB88-vdW is close kin to rev-vdW-DF2, so their agreement shows little, and RPBE has no dispersion, so it binds large fragments too weakly. A star marks what is adsorbed. Each fragment is alone in its cell on a clean face, where a film that grows is crowded and rough. Energies are electronic, with no zero-point energy unless they say so. The slab is Al72Cu66, with its lowest 96 atoms held, in a cell of 1.48 nm² by 32.5 Å, with a dipole correction. Its k-mesh is 2×2 shifted for structures and 3×3 shifted for energies, which are extrapolated from a Gaussian smearing of 0.2 eV. Each energy had a search for lower electronic states. rev-vdW-DF2's also tested for a magnet, and the other methods have spin only where it found one. Free molecules and solids were relaxed in rev-vdW-DF2 too, in cells and meshes of their own, and each method has one cutoff for them and the slab. Atoms count as bonded within 1.22 times the sum of their covalent radii plus 0.1 Å, and hollows of different stacking aren't told apart. Wavenumbers are with the slab held still, so by the reduced mass the stretch of a bond to one of its atoms is too low, by up to about half where that atom is much the lighter.", "search": "The learned potential PET-MAD relaxed 112 starts, which were made by docking it at random sites. It then tried 96 changes to the lowest. Another learned potential relaxed 144 more starts. DFT relaxed 4 of the proposed structures.", "known_errors": ["Against 9 binding energies of H, O and small molecules on Ru, Rh and Ir, derived from measurements, the mean absolute error was 0.33 eV (29% of the mean size) in rev-vdW-DF2, 0.49 (43%) in r²SCAN+rVV10, 0.33 (29%) in optB88-vdW and 0.29 (25%) in RPBE. In rev-vdW-DF2, all of them were too strong. RPBE's error is mostly that of NH₃ and two alkanes, which it binds too weakly or not at all. In rev-vdW-DF2, 7 differences between them of over 0.2 eV (0.61 on average) were 25% off, and 100% had the right sign. So rev-vdW-DF2 missed our pass mark (0.2 eV and 25%, with differences under 50% off and 85% right in sign). Trends between faces are barely tested. No measured case had a halogen, a precursor or a large ligand, or was on Mo or a compound.", "In all 26 whole reactions that were checked against tabulated enthalpies (of metal halides, carbonyls and RuO₄), all four methods put the way from the gaseous precursor to the film too far uphill, by a mean 1.6 to 1.9 eV a molecule (47% to 57% of the mean size). Their spread doesn't show this error, and how it's shared among the steps is unknown.", "A random 75 early fragments were searched again, about three times as hard and from another seed. In rev-vdW-DF2 that found a state over 0.1 eV lower (3% of a mean formation energy) in 6 of them, by at most 0.8 eV. The larger ones among them had had about 50 to 65 starts on PET-MAD, where later ones have 112."], "first_starts_that_became_something_else_on_PET-MAD": {"Al(CH3CCHC(CH3)O)(CH3N(CH3)O)(N(CH3)2)*": 1}, "adsorption_energy_eV": {"reaction": "Al(N(CH3)2)2(acac)(g) → Al(N(CH3)2)2(acac)*", "rev-vdW-DF2": -3.17, "r²SCAN+rVV10": -3.38, "optB88-vdW": -3.43, "RPBE": -0.71, "range": "2.72 eV, 102% of their mean size (0.26 eV without RPBE)", "signs": "agree"}, "formation_energy_eV": {"reaction": "Al(solid) + 9 CH4(g) + 2 H2O(g) + 2 NH3(g) → Al(N(CH3)2)2(acac)* + 13.5 H2(g)", "rev-vdW-DF2": 3.63, "r²SCAN+rVV10": 4.51, "optB88-vdW": 2.89, "RPBE": 8.15, "range": "5.26 eV, 110% of their mean size (1.62 eV without RPBE)", "signs": "agree"}, "desorption": {"about": "Whole, by detailed balance with an ideal gas, assuming that every collision sticks with no barrier, on 15 sites a nm². It may react sooner. The adsorbate's atoms vibrate harmonically on a rigid slab, with imaginary modes and those under 50 cm⁻¹ raised to that, which understates the entropy of what is loosely bound.", "°C": [200, 300, 400], "rev-vdW-DF2_zero_point_change_on_adsorbing_eV": 0.02, "free_energy_of_adsorption_at_10_Pa_eV": {"rev-vdW-DF2": [-1.42, -1.06, -0.7], "r²SCAN+rVV10": [-1.64, -1.28, -0.92], "optB88-vdW": [-1.69, -1.33, -0.97]}, "log10_rate_constant_per_s": {"rev-vdW-DF2": [-11.4, -5.6, -1.6], "r²SCAN+rVV10": [-13.7, -7.5, -3.2], "optB88-vdW": [-14.3, -8.0, -3.6], "range": [2.9, 2.4, 2.0]}, "unbound_at_this_structure_or_too_weakly_bound_for_a_rate_in": ["RPBE"]}, "in_rev-vdW-DF2": {"bonded": "Al to 2 Al; O to 1 Al (×2); C to 1 Al; N to 1 Al", "bonds_to_the_slab_Å": {"Al1–Al(s)": [2.96, 3.13], "O7–Al(s)": [1.91], "C10–Al(s)": [2.15], "O15–Al(s)": [1.81], "N29–Al(s)": [1.97]}, "own_bonds_Å": {"C2–C6": 1.49, "Al1–O7": 1.87, "C6–O7": 1.42, "C6–C8": 1.35, "C8–C10": 1.48, "C10–C11": 1.52, "Al1–O15": 1.93, "C10–O15": 1.49, "Al1–N20": 1.82, "C16–N20": 1.44, "N20–C21": 1.45, "Al1–N29": 2.06, "C25–N29": 1.48, "N29–C30": 1.49}, "bader_charge_e": -1.88, "bader_charges_e": {"Al1": 2.33, "C2": 0.04, "C6": 0.37, "O7": -1.44, "C8": -0.04, "C10": -0.09, "C11": 0.03, "O15": -1.44, "C16": 0.37, "N20": -1.37, "C21": 0.36, "C25": 0.28, "N29": -1.47, "C30": 0.28}, "work_function_eV": {"clean": 4.1, "with_it": 3.74}, "largest_move_of_a_slab_atom_Å": 0.57, "wavenumbers_cm-1": "49 74 82 86 94 107 122 136 152 183 188 189 210 211 218 230 241 246 261 268 277 280 292 300 319 358 367 369 392 411 456 476 499 523 559 565 621 699 757 823 848 870 921 976 990 1006 1006 1014 1046 1058 1072 1079 1085 1121 1136 1138 1165 1165 1195 1254 1275 1341 1359 1379 1393 1404 1406 1414 1416 1420 1420 1422 1427 1430 1440 1441 1450 1454 1471 1625 2807 2822 2841 2849 2880 2892 2902 2909 2947 2949 2972 2976 2979 2982 2988 3005 3018 3029 3061", "poses_and_their_eV_above_it_on_the_structures_mesh": [["Al to 2 Al; O to 1 Al (×2); C to 1 Al; N to 1 Al", 0.0], ["Al to 1 Al; O to 1 Al (×2); C to 1 Al; N to 1 Al", 0.02], ["C to 1 Cu; O to 1 Al (×2); N to 1 Al", 0.14], ["Al to 2 Al and 1 Cu; O to 1 Al; N to 1 Al (×2)", 0.45]], "structure_Å": "Al1 0.00 0.00 2.27; C2 -3.50 -1.31 3.40; H3 -3.88 -2.22 3.88; H4 -4.29 -0.90 2.74; H5 -3.32 -0.55 4.19; C6 -2.25 -1.57 2.64; O7 -1.79 -0.43 1.93; C8 -1.54 -2.72 2.66; H9 -1.97 -3.54 3.24; C10 -0.24 -3.03 2.02; C11 0.66 -3.83 2.95; H12 1.63 -4.02 2.46; H13 0.86 -3.28 3.89; H14 0.20 -4.80 3.19; O15 0.46 -1.77 1.65; C16 -0.04 0.27 5.16; H17 -1.06 0.63 4.94; H18 -0.14 -0.54 5.90; H19 0.51 1.10 5.67; N20 0.62 -0.20 3.96; C21 1.95 -0.70 4.25; H22 2.62 0.09 4.65; H23 1.92 -1.51 5.02; H24 2.42 -1.12 3.35; C25 -1.72 2.46 2.66; H26 -1.85 3.55 2.49; H27 -2.53 1.93 2.15; H28 -1.82 2.28 3.75; N29 -0.40 2.02 2.16; C30 0.63 2.74 2.94; H31 1.64 2.40 2.66; H32 0.57 3.83 2.75; H33 0.50 2.57 4.02; Al(s) 1.28 -1.50 0.06; Al(s) -0.10 2.39 0.25; Al(s) -2.30 -0.47 0.09; Al(s) -0.81 -4.11 0.25"}, "run_times": ["a search for a fragment's poses with the learned potential PET-MAD (171 atoms): 1,847 s on 16 vCPUs (AMD EPYC).", "relaxations with a learned potential, and not DFT (171 atoms): 37 s on one shared H100.", "rev-vdW-DF2 relaxation of a slab, 5 runs (138 to 171 atoms): 83 to 766 s each on 16 vCPUs (AMD EPYC, Intel Xeon).", "rev-vdW-DF2 single point on a slab, with a search for lower electronic states, 3 runs (138 to 171 atoms): 90 to 784 s each on 16 vCPUs (AMD EPYC).", "r²SCAN+rVV10 single point on a slab, with a search for lower electronic states, 2 runs (138 to 171 atoms): 339 to 493 s each on 16 vCPUs (AMD EPYC, Intel Xeon).", "optB88-vdW single point on a slab, with a search for lower electronic states, 2 runs (138 to 171 atoms): 152 to 161 s each on 16 vCPUs (AMD EPYC, Intel Xeon).", "RPBE single point on a slab, with a search for lower electronic states, 2 runs (138 to 171 atoms): 117 to 148 s each on 16 vCPUs (AMD EPYC, Intel Xeon).", "rev-vdW-DF2 force constants of an adsorbate by finite differences in the DFT code, 6 runs (171 atoms): 1,422 to 6,528 s each on 16 vCPUs (AMD EPYC, Intel Xeon)."]}